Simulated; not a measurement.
{"formula": "C12H10N4O2", "space_group": "P2_1/c", "property": "effective masses", "method": {"name": "r²SCAN+rVV10 without spin–orbit coupling or phonons, as the bare bands' conductivity masses, averaged over each edge's carriers at 300 K", "program": "The DFT code and BoltzTraP2 26.3.1"}, "notes": ["A carrier's mass is the harmonic mean over directions.", "The distance to the next band is the least at one k-point, among the states within 0.1 eV of the edge.", "A density-of-states mass gives the effective density of states at 300 K, and can lie under the conductivity mass where a band isn't parabolic.", "Coordinates of k are in the reciprocal axes of the conventional cell.", "The remaining notes are on the crystal's structure and ground state.", "In a crystal of molecules, the gap in r²SCAN+rVV10 was typically 35 to 45% narrower than by G₀W₀ in our tests."], "caution": "Some of these results are doubtful; see the notes after them.", "values": {"electron_mass_mₑ": 2.7, "electron_masses_by_direction_mₑ": {"at 13° from a": 2.0, "along b": 2.3, "at 13° from the normal to the ab plane": 5.1}, "electron_density_of_states_mass_mₑ": 2.4, "effective_density_of_conduction_states_at_300_K_per_cm3": 9.2e+19, "conduction_bottom_at": "Γ", "distance_to_the_next_conduction_band_eV": 0.0, "hole_mass_mₑ": 8.9, "hole_masses_by_direction_mₑ": {"along b": 4.6, "at 2° from c": 15, "at 2° from the normal to the bc plane": 18}, "hole_density_of_states_mass_mₑ": 10, "effective_density_of_valence_states_at_300_K_per_cm3": 8.1e+20, "valence_top_at": "near k = (0.22, 0, −0.58)", "distance_to_the_next_valence_band_eV": 0.0}, "structure": {"cell": {"a": 3.665, "b": 12.649, "c": 10.913, "beta": 101.64}, "sites": [["C", "4e", 0.0453, 0.0422, 0.4545], ["C", "4e", 0.3002, 0.2343, 0.333], ["C", "4e", 0.318, 0.6195, 0.5071], ["C", "4e", 0.3694, 0.2131, 0.4614], ["C", "4e", 0.4121, 0.6031, 0.6355], ["C", "4e", 0.4296, 0.7119, 0.4582], ["H", "4e", 0.1588, 0.1767, 0.267], ["H", "4e", 0.1636, 0.5606, 0.4456], ["H", "4e", 0.2974, 0.1222, 0.6117], ["H", "4e", 0.3385, 0.531, 0.6789], ["H", "4e", 0.3644, 0.7275, 0.3587], ["O", "4e", 0.0649, 0.534, 0.1588], ["N", "4e", 0.2522, 0.1221, 0.515], ["N", "4e", 0.4035, 0.1752, 0.7869]], "relaxed_in": "r²SCAN+rVV10", "starting_structure": "a measured one from the Crystallography Open Database"}, "ground_state": {"method": "r²SCAN+rVV10", "program": "dft", "energy_above_hull_meV_per_atom": 209, "magnetic_order": "none"}, "notes_on_the_results": {"notes": ["The remaining notes are on the crystal's structure and ground state.", "Its volume ends 8% smaller and its cell's a ends 6% shorter than in the measured structure from which it began. The calculation leaves out thermal and zero-point expansion."], "on_the_method": {"known_error": "We have no test on crystals of molecules or on bands as narrow as its holes', whose masses depend strongly on the functional, and whose real carriers often hop as small polarons."}}, "run_times": {"this_property": ["r²SCAN+rVV10 single point with band energies, 6 runs (56 atoms, 20 k-points): from 7 s (bands at 1 k-point) to 52 s (bands at 320 k-points) on 16 vCPUs (AMD EPYC), summing to 2.9 min.", "BoltzTraP2, band interpolation and Boltzmann transport (56 atoms, 9 bands, 535 irreducible k-points): 4 s on 4 vCPUs (Intel Xeon).", "Together these used 47 vCPU-minutes."]}}